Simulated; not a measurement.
{"formula": "Sr3CrN3", "space_group": "P6_3/m", "property": "electron–phonon coupling and superconductivity", "method": {"name": "An attempt at harmonic phonons and their coupling to the electrons by linear response in r²SCAN, without spin–orbit coupling, and then at the isotropic Eliashberg equations, with an assumed μ* of 0.13, the conventional value (arXiv:cond-mat/9604124), which we take at the phonons' root mean square energy", "program": "dft"}, "notes": ["The DFT code relaxed the crystal again in r²SCAN, where its volume is the same. Linear response gave its harmonic phonons and their coupling to the electrons, on a mesh that stands for a supercell 16 Å wide. The electrons' smearing of 0.4 eV, with which the phonons were calculated, can hide a weak charge-density wave. For the sums over the Fermi surface, the phonons and their coupling were interpolated onto a much denser mesh.", "With an eighth of the points on the mesh for the Fermi surface, λ comes out within 1%. The full mesh's density of states is within 3% of the converged one. The phonons' own mesh wasn't refined. At q = (0, 0, 0.5) and q = (0.5, 0, 0.5) in the reciprocal axes of the cell that is given, where a distortion would double the primitive cell, the phonons are merely interpolated, so an instability there could be missed."], "caution": "Some of these results are doubtful; see the notes after them.", "values": {"electron_phonon_coupling_lambda": null, "superconducting_temperature_K": null}, "structure": {"cell": {"a": 7.787, "c": 5.211}, "sites": [["Sr", "6h", 0.3569, 0.0832, 0.25], ["Cr", "2c", "1/3", "2/3", 0.25], ["N", "6h", 0.1224, 0.684, 0.25]], "relaxed_in": "r²SCAN", "starting_structure": "a calculated one from the Materials Project"}, "ground_state": {"method": "r²SCAN", "program": "dft", "energy_above_hull_meV_per_atom": 0, "magnetic_order": "none"}, "notes_on_the_results": {"notes": ["No value is given. It is a semimetal or a poor metal, with a plasma energy of 1.3 eV in r²SCAN, whose few carriers depend too much on the functional and the mesh.", "The run's numbers follow all the same. They may be far off.", "Coupling: λ = 0.11, with 0.13 states per eV per atom at r²SCAN's Fermi level. The phonons that couple have a logarithmic mean of 25.2 meV and a root mean square of 40.4 meV, so λ⟨ω²⟩ = 183 meV². That product goes inversely as the mass of the atoms that move, so it weighs light atoms most, and compares the strength of scattering only between crystals of like masses. The highest phonon is 105.3 meV.", "Phonons under 25.1 meV give half of λ. By wavevector, the 8% of the zone that couples most strongly gives half. The three lowest of the 42 branches give 4%. By the atoms that move, Sr gives 0.05, Cr gives 0.02 and N gives 0.05.", "Transition: the isotropic Eliashberg equations give none down to 0.1 K with an assumed repulsion of μ* = 0.13, or even 0.10.", "The coupling makes the electrons 1 + λ = 1.11 times as heavy, and with that their heat capacity over the temperature is γ = 2.31 mJ/(mol K²) per formula unit. The bands alone give a plasma energy of E = 1.3 eV and a Fermi speed of v = 0.31 × 10⁶ m/s, in the mean over directions. With no isotropic transition, no gap, penetration depth or coherence length is given.", "The remaining notes are on the crystal's structure and ground state.", "The ground state's bands, in r²SCAN, touch or overlap only slightly, and that functional can close a real gap."], "on_the_method": {"known_error": "In our tests on 39 superconductors it gave 0.3 to 5.5 times the measured transition temperature, and typically 1.3 times, on 20 its λ was typically 1.5 times the value inferred from experiment, and a few metals that hardly superconduct, or don't, got transitions of up to 12 K. Those runs had passed the checks that this one failed."}}, "run_times": {"this_property": ["r²SCAN single point (14 atoms, 45 k-points): 7 s on 4 vCPUs (Intel Xeon).", "r²SCAN single point (14 atoms, 490 k-points): 6 s on 16 vCPUs (AMD EPYC).", "r²SCAN relaxation, 2 runs (14 atoms, 3 steps): 7 s (96 k-points) and 7 s (175 k-points) on 16 vCPUs.", "r²SCAN DFPT electron–phonon coupling with its ground state, Boltzmann resistivity and Eliashberg equations (14 atoms, 96 k-points, 12-point q-mesh, 2,592-point fine k- and q-mesh): 26 min on 60 vCPUs (Intel Xeon).", "Together these used 26 vCPU-hours."]}}